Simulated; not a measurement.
{"material": "amorphous SiO₂/largely crystalline HfO₂ with an oxide layer of 75% Sc and 25% Zr", "family": "dipole layers between amorphous silica and largely crystalline hafnia", "design": {"dopant": "Sc", "codopant": "Zr", "share": 25}, "added_cations_1e14_per_cm2": {"Sc": 5.44, "Zr": 1.81}, "method": "Learned potentials made this structure. NEP89 quenched the two films, and PET-MAD relaxed them, and then, with every mass set to 25 u, melted the middle of the stack at 5000 K, held it at 3200 K for 4.5 ps, cooled it to 1400 K in 9 ps and then to 100 K, and relaxed it. r²SCAN at 500 eV (PAW, Γ point, dipole correction) then relaxed it for up to 12 steps, towards 0.12 eV/Å. Atoms tagged 0 stayed where the potentials put them, and those tagged 2 moved as one body. The undoped stacks' and crystalline oxides' values were calculated beforehand in the DFT code, with the same PAW files. A threshold shift is the vacuum step of a blank, which is the same stack with a layer of HfO₂, less this stack's.", "check_against_measurements": "This method missed its check: for six elements, differences between mean shifts were 0.32 V off, where 0.25 was allowed and predicting no change gives 0.44. That supports a large change's direction, and not its size. The other quantities are unchecked. Measured with Sc alone, in other stacks: −0.05 V for a whole film of its oxide, with fixed charge taken out (Adachi et al., ECS Transactions 11(4), 157, 2007). No measured shift was compared for Zr.", "limits": "There is no silicon channel, gate metal or fixed charge, and the layer was put at the interface by hand. The potentials have no explicit long-range electrostatics. PET-MAD's energies favour large dipoles more than r²SCAN's do, so it probably exaggerates differences between layers. The slab's free faces can set its gap. The melt's height is fixed by an assumed volume for each oxide, which the added thickness mostly repeats.", "note": "This is one small glass. Its step scatters from glass to glass by 0.6 to 1.2 V, depending on the layer, so only the mean of many is a prediction. A state's shares are as the DFT code divides it among the atoms, and another division would give other shares.", "zero_of_the_shifts": "The blank only adds HfO₂ to HfO₂, which should shift nothing, yet its vacuum step lies 0.26 ± 0.05 V from that of the stack with no layer, for an unknown cause. So the zero of these shifts is unsure by about that much, and those from the blank were mostly more negative than the measured ones. This layer's mean shift is negative from the blank and positive from the stack with no layer, so the calculation doesn't show which way it moves a threshold.", "threshold_shift_of_all_cells_V": {"mean": -0.124, "standard_error": 0.065, "cells": 127, "mean_from_the_stack_with_no_layer": 0.14}, "r2SCAN": {"vacuum_step_hafnia_less_silica_eV": -0.769, "slab_gap_eV": 4.147, "highest_filled_state_shares": {"O": 0.94, "Si": 0.0, "Hf": 0.04, "Zr": 0.0, "Sc": 0.02}, "lowest_empty_state_shares": {"O": 0.3, "Si": 0.0, "Hf": 0.11, "Zr": 0.27, "Sc": 0.31}, "threshold_shift_V": -1.086, "largest_force_left_eV_per_angstrom": 0.105, "dopants": {"Sc": {"effective_coordination_number": 4.6, "oxygen_bond_angstrom": 2.058, "share_of_its_oxygens_on_Si": 0.46, "share_of_its_oxygens_on_Hf": 0.54}, "Zr": {"effective_coordination_number": 7.0, "oxygen_bond_angstrom": 2.163, "share_of_its_oxygens_on_Si": 0.08, "share_of_its_oxygens_on_Hf": 0.77}}, "Si_O_Si_bridges": 43, "oxygens_on_one_Si": 10, "O_O_bonds": 0}, "structure_from_the_learned_potentials": {"cell_angstrom": [10.5, 10.5, 29.0], "elements": "O O O O O O O O O O Si O O Si O Si O Si Si Si O O Si O Si Si O O O O O O O O O Si Si Si Si O O O O Si Si Si Si O O O O O O Si O Si Si Si O Si Si O O O Si O O O O O O O Hf O O Hf O O O Hf Hf O Hf O Hf Hf Hf Hf O Hf O O Hf O O O Hf Hf Hf O O O O O O O O O O O O Hf Hf O Hf Hf O O O Hf O O Hf O O O O O Hf O O O O O O Hf O O Hf O O O O Hf O O O O Zr Sc O O O O Sc O Sc O Sc Sc O Zr O O Sc", "tags": "000000101001100110010111001110000001011111110011010100101011101010111111111211222211112211212122112222211112221211221211111121212122122122112222111111111111111111111", "positions_angstrom": [[5.554, 1.892, 6.311], [6.562, 4.452, 5.803], [10.26, 9.547, 7.749], [0.335, 1.472, 8.867], [4.855, 10.169, 7.676], [3.696, 0.195, 5.335], [1.698, 5.68, 14.628], [0.95, 10.071, 5.422], [9.915, 7.532, 18.042], [6.982, 8.707, 7.777], [5.445, 3.518, 6.605], [2.038, 5.628, 12.004], [4.541, 1.126, 11.613], [2.313, 3.588, 6.239], [0.058, 5.784, 8.014], [4.573, 6.499, 9.857], [2.984, 3.396, 11.24], [0.138, 5.9, 6.4], [1.889, 1.726, 8.471], [4.242, 7.299, 12.912], [4.656, 7.613, 8.581], [9.638, 6.494, 10.556], [1.611, 6.528, 13.252], [8.474, 4.338, 9.608], [2.177, 0.62, 5.795], [10.296, 10.442, 9.077], [9.841, 3.55, 14.675], [3.986, 2.887, 14.387], [9.022, 5.31, 12.823], [8.821, 9.131, 5.718], [3.919, 3.954, 6.148], [5.776, 3.847, 8.195], [0.394, 7.495, 6.05], [2.238, 0.575, 7.404], [6.264, 9.827, 5.535], [5.881, 0.484, 10.964], [7.304, 8.705, 6.163], [4.884, 9.425, 14.753], [9.916, 5.263, 9.498], [2.661, 7.814, 13.293], [8.731, 0.063, 9.537], [5.971, 5.633, 9.966], [4.417, 7.222, 11.297], [2.234, 4.738, 10.688], [7.601, 5.665, 6.245], [6.919, 4.729, 8.999], [8.234, 0.876, 10.842], [7.215, 0.042, 11.934], [7.612, 5.646, 7.868], [3.257, 5.536, 9.676], [9.173, 5.46, 5.799], [0.149, 9.951, 13.114], [2.057, 3.175, 7.786], [10.387, 9.056, 6.206], [0.576, 9.944, 10.426], [5.102, 0.3, 6.191], [8.678, 4.7, 14.285], [5.566, 8.991, 8.541], [0.744, 4.445, 10.077], [0.427, 0.329, 11.817], [9.338, 6.766, 12.166], [7.103, 7.134, 5.708], [7.189, 4.168, 14.227], [1.957, 2.213, 5.373], [3.086, 1.788, 11.201], [1.336, 4.87, 5.889], [5.648, 9.685, 10.025], [8.293, 7.91, 12.539], [5.117, 8.589, 13.358], [1.843, 1.142, 12.036], [2.923, 1.419, 9.647], [6.873, 1.671, 10.316], [3.112, 1.662, 15.723], [7.717, 2.46, 16.314], [8.33, 6.9, 20.105], [1.308, 7.26, 22.133], [8.644, 4.932, 18.578], [9.232, 0.715, 17.526], [8.308, 5.894, 23.608], [10.059, 4.595, 23.237], [4.811, 2.011, 22.136], [4.811, 5.892, 23.605], [10.15, 5.987, 19.466], [8.722, 2.049, 19.974], [1.564, 3.266, 18.462], [9.894, 1.781, 15.737], [6.557, 9.844, 23.235], [6.561, 4.598, 23.236], [2.953, 1.685, 17.865], [6.364, 10.48, 19.674], [6.557, 8.371, 21.843], [6.43, 3.896, 18.97], [1.308, 2.009, 22.137], [1.36, 7.162, 19.961], [1.307, 8.7, 23.658], [8.306, 0.642, 23.612], [4.788, 8.19, 17.974], [9.829, 0.311, 19.519], [10.056, 9.846, 23.236], [3.059, 3.121, 21.851], [10.059, 3.121, 21.849], [8.305, 8.701, 23.655], [4.812, 3.451, 23.662], [4.804, 8.388, 15.961], [1.036, 9.748, 19.18], [1.195, 0.929, 15.395], [4.64, 9.435, 19.734], [4.805, 0.642, 23.607], [10.059, 8.371, 21.846], [3.058, 8.372, 21.845], [6.406, 9.513, 17.835], [8.308, 7.259, 22.13], [2.888, 5.8, 19.55], [2.115, 3.515, 16.229], [4.808, 7.26, 22.131], [3.06, 4.595, 23.238], [1.299, 1.732, 19.867], [1.309, 5.89, 23.606], [6.53, 6.86, 17.781], [6.761, 5.828, 19.464], [1.057, 8.442, 15.948], [4.837, 6.679, 19.87], [1.43, 8.172, 17.84], [3.09, 9.488, 17.806], [8.309, 3.452, 23.662], [1.008, 5.484, 17.809], [10.056, 5.842, 21.65], [3.133, 6.943, 17.883], [8.309, 2.009, 22.137], [4.689, 1.567, 19.924], [1.308, 3.449, 23.665], [3.051, 0.593, 21.651], [5.106, 1.459, 16.43], [3.058, 5.844, 21.651], [10.054, 0.593, 21.652], [2.926, 0.257, 19.408], [4.808, 8.7, 23.659], [6.556, 0.594, 21.651], [8.244, 2.956, 18.273], [8.238, 9.795, 19.871], [1.305, 0.641, 23.61], [6.56, 5.843, 21.648], [6.561, 3.122, 21.848], [3.057, 9.847, 23.236], [4.407, 5.955, 13.752], [10.253, 3.089, 17.418], [8.056, 8.826, 15.713], [8.677, 0.619, 14.777], [7.257, 0.278, 16.511], [1.56, 9.527, 14.485], [6.209, 10.385, 14.697], [9.039, 5.767, 15.523], [6.731, 1.45, 18.354], [3.474, 4.05, 18.814], [5.994, 2.963, 15.143], [9.584, 1.317, 11.626], [3.593, 4.736, 15.134], [0.21, 7.218, 12.95], [8.01, 9.458, 13.765], [0.455, 4.86, 16.027], [1.163, 4.51, 19.998], [4.96, 2.735, 18.147], [3.502, 10.33, 14.69], [5.029, 4.108, 16.464], [8.334, 7.263, 16.815]]}, "structure_after_r2SCAN": {"cell_angstrom": [10.5, 10.5, 29.0], "elements": "O O O O O O O O O O Si O O Si O Si O Si Si Si O O Si O Si Si O O O O O O O O O Si Si Si Si O O O O Si Si Si Si O O O O O O Si O Si Si Si O Si Si O O O Si O O O O O O O Hf O O Hf O O O Hf Hf O Hf O Hf Hf Hf Hf O Hf O O Hf O O O Hf Hf Hf O O O O O O O O O O O O Hf Hf O Hf Hf O O O Hf O O Hf O O O O O Hf O O O O O O Hf O O Hf O O O O Hf O O O O Zr Sc O O O O Sc O Sc O Sc Sc O Zr O O Sc", "tags": "000000101001100110010111001110000001011111110011010100101011101010111111111211222211112211212122112222211112221211221211111121212122122122112222111111111111111111111", "positions_angstrom": [[5.554, 1.892, 6.311], [6.562, 4.452, 5.803], [10.26, 9.547, 7.749], [0.335, 1.472, 8.867], [4.855, 10.169, 7.676], [3.696, 0.195, 5.335], [1.734, 5.718, 14.491], [0.95, 10.071, 5.422], [9.982, 7.552, 17.807], [6.982, 8.707, 7.777], [5.445, 3.518, 6.605], [2.06, 5.691, 11.888], [4.556, 1.147, 11.587], [2.313, 3.588, 6.239], [0.058, 5.784, 8.014], [4.566, 6.478, 9.808], [2.965, 3.403, 11.218], [0.138, 5.9, 6.4], [1.889, 1.726, 8.471], [4.26, 7.35, 12.811], [4.656, 7.613, 8.581], [9.67, 6.542, 10.446], [1.628, 6.583, 13.137], [8.473, 4.329, 9.595], [2.177, 0.62, 5.795], [10.296, 10.442, 9.077], [9.899, 3.536, 14.467], [4.022, 2.929, 14.198], [9.099, 5.316, 12.648], [8.821, 9.131, 5.718], [3.919, 3.954, 6.148], [5.776, 3.847, 8.195], [0.394, 7.495, 6.05], [2.238, 0.575, 7.404], [6.264, 9.827, 5.535], [5.894, 0.51, 10.93], [7.304, 8.705, 6.163], [4.936, 9.495, 14.572], [9.917, 5.254, 9.474], [2.68, 7.866, 13.18], [8.727, 0.078, 9.506], [5.973, 5.637, 9.95], [4.385, 7.238, 11.207], [2.235, 4.738, 10.621], [7.601, 5.665, 6.245], [6.919, 4.729, 8.999], [8.24, 0.929, 10.785], [7.244, 0.088, 11.874], [7.612, 5.646, 7.868], [3.275, 5.491, 9.593], [9.173, 5.46, 5.799], [0.074, 9.968, 13.037], [2.057, 3.175, 7.786], [10.387, 9.056, 6.206], [0.582, 9.939, 10.408], [5.102, 0.3, 6.191], [8.724, 4.664, 14.081], [5.566, 8.991, 8.541], [0.738, 4.419, 10.045], [0.412, 0.358, 11.768], [9.368, 6.799, 12.048], [7.103, 7.134, 5.708], [7.245, 4.114, 13.942], [1.957, 2.213, 5.373], [3.094, 1.799, 11.19], [1.336, 4.87, 5.889], [5.662, 9.702, 10.01], [8.294, 7.915, 12.397], [5.142, 8.654, 13.183], [1.85, 1.129, 12.018], [2.928, 1.42, 9.638], [6.868, 1.706, 10.262], [3.153, 1.703, 15.543], [7.762, 2.521, 16.118], [8.384, 6.961, 19.875], [1.364, 7.333, 21.908], [8.687, 5.005, 18.341], [9.276, 0.753, 17.328], [8.363, 5.967, 23.384], [10.114, 4.668, 23.012], [4.866, 2.084, 21.911], [4.866, 5.964, 23.38], [10.198, 6.038, 19.25], [8.766, 2.115, 19.757], [1.612, 3.317, 18.268], [9.952, 1.796, 15.562], [6.612, 9.917, 23.01], [6.616, 4.671, 23.011], [3.004, 1.741, 17.666], [6.417, 10.541, 19.467], [6.612, 8.444, 21.618], [6.483, 3.952, 18.758], [1.363, 2.082, 21.912], [1.417, 7.22, 19.722], [1.362, 8.773, 23.433], [8.361, 0.715, 23.387], [4.847, 8.247, 17.782], [9.871, 0.363, 19.317], [10.111, 9.918, 23.011], [3.114, 3.194, 21.626], [10.114, 3.194, 21.624], [8.36, 8.774, 23.43], [4.867, 3.524, 23.437], [4.852, 8.456, 15.773], [1.084, 9.808, 18.974], [1.249, 0.952, 15.222], [4.689, 9.496, 19.538], [4.86, 0.715, 23.382], [10.114, 8.444, 21.621], [3.113, 8.445, 21.62], [6.466, 9.556, 17.652], [8.363, 7.332, 21.905], [2.95, 5.855, 19.328], [2.152, 3.543, 16.033], [4.862, 7.333, 21.906], [3.115, 4.668, 23.013], [1.346, 1.791, 19.663], [1.364, 5.963, 23.381], [6.574, 6.902, 17.573], [6.815, 5.883, 19.252], [1.128, 8.47, 15.75], [4.891, 6.748, 19.647], [1.487, 8.224, 17.646], [3.145, 9.553, 17.601], [8.364, 3.525, 23.437], [1.076, 5.503, 17.608], [10.111, 5.915, 21.425], [3.187, 7.0, 17.66], [8.364, 2.082, 21.912], [4.745, 1.631, 19.712], [1.363, 3.522, 23.44], [3.106, 0.666, 21.426], [5.148, 1.511, 16.238], [3.114, 5.917, 21.426], [10.109, 0.666, 21.427], [2.975, 0.311, 19.201], [4.863, 8.772, 23.434], [6.611, 0.666, 21.426], [8.283, 3.019, 18.061], [8.293, 9.851, 19.683], [1.36, 0.714, 23.385], [6.615, 5.916, 21.423], [6.616, 3.195, 21.623], [3.112, 9.92, 23.011], [4.455, 6.017, 13.651], [10.297, 3.132, 17.214], [8.088, 8.833, 15.545], [8.714, 0.653, 14.632], [7.305, 0.328, 16.325], [1.611, 9.576, 14.316], [6.267, 10.437, 14.524], [9.051, 5.729, 15.324], [6.782, 1.505, 18.146], [3.526, 4.106, 18.599], [6.032, 2.983, 14.927], [9.605, 1.385, 11.536], [3.627, 4.767, 14.982], [0.225, 7.268, 12.845], [8.118, 9.471, 13.639], [0.476, 4.869, 15.851], [1.221, 4.565, 19.797], [5.012, 2.791, 17.943], [3.555, 10.392, 14.5], [5.092, 4.151, 16.257], [8.376, 7.252, 16.616]]}, "run_times": ["melt and quench of 2 cells with the learned potential PET-MAD, 64 runs (165 atoms): 1,986 to 4,777 s each on 4 vCPUs (AMD EPYC, Intel Xeon).", "r²SCAN relaxation, 128 runs (165 atoms): 116 to 967 s each on 16 vCPUs (AMD EPYC, Intel Xeon).", "HSE06 single point, 4 runs (165 atoms): 430 to 681 s each on 16 vCPUs (AMD EPYC)."]}